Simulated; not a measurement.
{"formula": "GdFeO3", "space_group": "Pnma", "property": "the electronic and static permittivities, Born charges and optical vibrations at Γ", "method": {"name": "the dielectric response, starting from the crystal as relaxed in PBEsol", "program": "our DFT code", "run_in": "PBEsol", "as_run": ["Our DFT code calculated the response to a field and the vibrations at Γ by perturbation theory in PBEsol, for the relaxed crystal, in its magnetic order and averaged over that order's domains."], "by_quantity": ["birefringence: PBEsol, of the electrons alone, at long wavelengths; in size", "refractive index: PBEsol, of the electrons alone, at long wavelengths"], "in_general": "Perturbation theory gives the electronic permittivity and, except in most magnets, the Born charges. Where it can't take the ground state's functional, another stands in. Harmonic vibrations give the ions' part. Against measurements, r²SCAN's electronic permittivity was typically 5% off (HSE06's 2%), at worst 31% high or 66% low, and the top frequency 3%. Across 120 crystals, r²SCAN's static permittivity was typically 4% off below 20, and 21% above. Our DFT code gives the electrons' response and force constants. A repeat uses VASP. Our own scripts take slopes where runs give only forces or Berry phases, impose symmetry and sum rules, find the modes, and apply Gonze and Lee's formulas.", "caveats": ["In our tests r²SCAN's ε∞ was 7% above measurement in GaAs, but 29% in Cu₂O, whose band edge has d states."]}, "notes": ["Our DFT code calculated the response to a field and the vibrations at Γ by perturbation theory in PBEsol, for the relaxed crystal, in its magnetic order and averaged over that order's domains."], "caution": "Some of these results are doubtful; see the notes after them.", "structure": {"cell": {"a": 5.615, "b": 7.566, "c": 5.27}, "sites": [["Gd", "4c", 0.0696, 0.25, 0.481], ["Fe", "4a", 0, 0, 0], ["O", "4c", 0.4662, 0.25, 0.6042], ["O", "8d", 0.1965, 0.5536, 0.6949]], "relaxed_in": "PBEsol", "starting_structure": "a measured one from the Crystallography Open Database"}, "values": {"electronic_permittivity": 14.41, "static_permittivity": 61.3, "refractive_index": 3.796, "birefringence": 0.295, "lowest_optical_vibration_at_Γ_in_cm⁻¹": 74, "highest_vibration_at_Γ_without_the_longitudinal_shift_in_cm⁻¹": 558, "highest_vibration_at_Γ_with_the_longitudinal_shift_in_cm⁻¹": 558}, "notes_on_the_results": {"notes": ["Electronic permittivity ε∞, with the ions held: 14.94 along a, 15.25 along b and 13.03 along c, with a mean of 14.41. Well below the gap and above the vibrations, the mean gives a refractive index of 3.796, and the birefringence is 0.295. In PBEsol, whose gaps are usually too narrow, the least direct gap is only 0.40 eV, so the index and the figures that follow from it may be too large. In our tests r²SCAN's ε∞ was 7% above measurement in GaAs, but 29% in Cu₂O, whose band edge has d states.", "Born charges in e, as means over directions: Gd +4.07 (principal values +3.83, +3.89 and +4.51), Fe +5.37, O1 −3.16 (principal values −4.10, −3.12 and −2.28), O2 −3.14 (principal values −4.12, −2.72 and −2.58).", "Static permittivity, with the ions free and the cell held: 67.1 along a, 61.1 along b and 55.6 along c, with a mean of 61.3. Of the 46.9 that the ions add to the mean, 9.34 comes from the vibration at 186 cm⁻¹ (kinetic energy 51% Fe and 44% O), 8.41 from that at 208 cm⁻¹ (70% O, 17% Gd and 13% Fe) and 7.71 from that at 152 cm⁻¹ (66% O, 22% Fe and 12% Gd). The lowest vibration that adds 0.1 or more is at 82 cm⁻¹ (75% Gd and 22% Fe), and adds 0.41. The polar vibrations' mean frequency, weighted by what each adds and taken over inverse squares, is 185 cm⁻¹.", "Optical vibrations at Γ, without the longitudinal shift, run from 74 to 558 cm⁻¹, and number 57. The lowest one's kinetic energy is 81% Gd, and the highest one's 100% O. With the field that a long polar wave brings, the polar vibrations reach 551 cm⁻¹ at most, so the highest frequency is still the 558 of one that isn't polar."], "on_the_method": {"caveats": ["In PBEsol, whose gaps are usually too narrow, the least direct gap is only 0.40 eV, so the index and the figures that follow from it may be too large."]}}, "run_times": {"this_calculation": ["Our DFT code, PBEsol DFPT Γ-point phonons, permittivity and Born charges with their ground state (20 atoms, 180 k-points, 1,680-point k-mesh for the field's response in a reduced basis, spin-polarised): 37 min on 32 vCPUs (AMD EPYC)."]}}